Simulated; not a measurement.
{"material": "amorphous Hf₂La₂O₇ on Si₃Ge", "family": "amorphous insulators on silicon, germanium and other cubic channels", "design": {"channel": "Si3Ge", "host": "Hf", "guest": "La", "share": 0.5, "nitrogen": 0}, "what": "one periodic stack of amorphous Hf₂La₂O₇ and Si₃Ge(001), with two interfaces", "formula": "Hf20La20Ge24O86Si64", "method": "A stack is periodic, with two abrupt interfaces on Si₃Ge(001), and has no native oxide, interlayer, hydrogen or fixed charge. The insulator has just enough extra anions to take the electrons of the faces' cut bonds. The channel is an unstrained, ordered cell of eight atoms, and not a random alloy. The insulator was melted and quenched between the faces by the learned potential PET-MAD, with every mass set to 25 u, under restraints that keep the channel whole, its back bonds free of anions, the anions apart and the film unpolarised. Then r²SCAN relaxed it for up to about eight steps at one k-point, with the channel's inner planes held, and lined up the two sides by the potentials at their atoms. The insulator's edges are medians over 6 cells of the glass alone, which PET-MAD quenched and r²SCAN relaxed. They are from PBE0 with 1/ε∞ of exact exchange, in one snapshot of PET-MAD's zero-point and 300 K vibrations. The channel's edges are HSE06's at r²SCAN's lattice, with the valence edge raised as spin–orbit coupling raises r²SCAN's. The code is our DFT code, but for the channel's lattice and spin–orbit shift and the glass's ε∞, which are VASP's.", "check_against_measurements": {"summary": "This method failed its check, against internal photoemission from one group on 12 channels and photoemission from seven groups on silicon. Between channels, a change in the insulator's conduction edge over the channel's valence edge was 0.68 eV off (root mean square), where 0.5 was allowed and predicting no change gives 0.70. A change of insulator was 0.69 eV off for electrons, against 0.64, and 0.87 for holes, against 0.92. Without silica, both were about twice as far off as predicting no change. Against internal photoemission, the conduction edges of insulators other than silica lay 0.5 eV too low on silicon, on average, and 0.5 eV too high on germanium. Barriers for holes were 0.7 eV too high on average, and Al₂O₃'s and HfO₂'s on silicon 0.9 to 2.3 eV too high. Nine of the alloy channels weren't compared, SiGe among them. The channel's gap, which the barrier for electrons subtracts, is unchecked, as are the density, the permittivity and the bonds.", "properties": {}}, "caveats": ["The potential feels no long-range field, and it sets where the ions near the interface end up, and so the interface's dipole. Melting eight pairs again in r²SCAN moved their mean barriers by up to 0.7 eV, and the standard errors leave that out.", "A stack has a gap if r²SCAN gives it over 0.3 eV at its one k-point. The others are averaged in, and the mean is unsound if they are the majority.", "By our own rule, a cell is partly crystallised if its cations' strongest Bragg peak is over half a perfect crystal's. Glassy ones have 0.15 to 0.4 of it, and some lie between.", "The hybrid's gaps of these glasses can miss those of real films by about 2 eV either way. Silica's is 9.9 eV against a measured 8.9 (Afanas'ev and Stesmans, 2000)."], "against_photoemission": "This very pair wasn't compared. In the check's Al₂Hf₂O₇ on Si, the insulator's conduction edge over the channel's valence edge is 0.76 eV below one group's measured value, and the barrier for holes is 1.77 eV above one group's measured value. In the check's AlLaO₃ on Si, the insulator's conduction edge over the channel's valence edge is within 0.1 eV of one group's measured value, and the barrier for holes is 0.36 eV above what follows from that group's gap of the insulator. In the check's HfO₂ on Si, the insulator's conduction edge over the channel's valence edge is 0.65 eV below the median of 3 series of measurements (whose values span 0.1 eV), and the barrier for holes is 1.12 eV above the median of 6 series of measurements (whose values span 0.6 eV). In the check's Hf₀.₇Si₀.₃O₂ on Si, the insulator's conduction edge over the channel's valence edge is 0.37 eV below the median of 2 series of measurements (whose values span 0.5 eV), and the barrier for holes is 1.20 eV above the median of 2 series of measurements (whose values span 0.6 eV). In the check's Hf₀.₉Si₀.₁O₂ on Si, the insulator's conduction edge over the channel's valence edge is 0.25 eV below one group's measured value, and the barrier for holes is 0.63 eV above one group's measured value. In the check's LaLuO₃ on Si, the insulator's conduction edge over the channel's valence edge is 0.12 eV below one group's measured value, and the barrier for holes is 0.21 eV above what follows from that group's gap of the insulator. In the check's LaScO₃ on Si, the insulator's conduction edge over the channel's valence edge is 0.18 eV below one group's measured value, and the barrier for holes is within 0.1 eV of what follows from that group's gap of the insulator. This design may miss by another amount.", "this_stack": {"electron_barrier_ev": 2.052, "hole_barrier_ev": 2.798, "r2scan_gap_at_one_k_point_ev": 0.962}, "mean_of_all_stacks": {"electron_barrier_ev": 1.914, "hole_barrier_ev": 2.938, "percent_with_a_gap": 90.0}, "partly_crystallised": false, "strongest_bragg_peak_of_the_cations": 0.423, "mean_atom_of_the_channel_faces": {"bonds_to_insulator_anions": 2.0, "bonds_to_insulator_cations": 0.0, "bonds_along_the_face": 0.0, "share_with_under_four_bonds": 0.0}, "largest_force_left_ev_angstrom": 0.088, "quench_ps": 13.8, "structure_from_learned_potential": {"lattice_angstrom": [[10.99, 0.0, 0.0], [0.0, 10.99, 0.0], [0.0, 0.0, 32.082]], "sites_fractional": [["Si", 0.9891, 0.9759, 0.4347], ["Si", 0.2753, 0.2815, 0.4338], ["Si", 0.0199, 0.5253, 0.4236], ["Si", 0.2398, 0.7111, 0.43], ["Si", 0.5022, 0.0285, 0.4391], ["Si", 0.7274, 0.223, 0.4325], ["Si", 0.4833, 0.4802, 0.4231], ["Si", 0.775, 0.7776, 0.4359], ["Ge", 0.1254, 0.3699, 0.3873], ["Si", 0.3761, 0.1331, 0.3903], ["Ge", 0.1285, 0.8665, 0.3907], ["Si", 0.3748, 0.6196, 0.3827], ["Ge", 0.6279, 0.364, 0.3857], ["Si", 0.8787, 0.1197, 0.3911], ["Ge", 0.6155, 0.8771, 0.3951], ["Si", 0.8746, 0.639, 0.3867], ["Si", 0.996, 0.2459, 0.3449], ["Ge", 0.2519, 0.0016, 0.3461], ["Si", 0.0023, 0.7527, 0.3427], ["Ge", 0.247, 0.4966, 0.341], ["Si", 0.4971, 0.2463, 0.3425], ["Ge", 0.7469, 0.9979, 0.346], ["Si", 0.5015, 0.753, 0.3448], ["Ge", 0.7531, 0.5026, 0.3439], ["Si", 0.1236, 0.1264, 0.2997], ["Si", 0.3764, 0.3736, 0.2997], ["Si", 0.1236, 0.6264, 0.2997], ["Si", 0.3764, 0.8736, 0.2997], ["Si", 0.6236, 0.1264, 0.2997], ["Si", 0.8764, 0.3736, 0.2997], ["Si", 0.6236, 0.6264, 0.2997], ["Si", 0.8764, 0.8736, 0.2997], ["Si", 0.9986, 0.0014, 0.2579], ["Si", 0.2514, 0.2486, 0.2579], ["Si", 0.9986, 0.5014, 0.2579], ["Si", 0.2514, 0.7486, 0.2579], ["Si", 0.4986, 0.0014, 0.2579], ["Si", 0.7514, 0.2486, 0.2579], ["Si", 0.4986, 0.5014, 0.2579], ["Si", 0.7514, 0.7486, 0.2579], ["Ge", 0.1236, 0.3736, 0.215], ["Si", 0.3764, 0.1264, 0.215], ["Ge", 0.1236, 0.8736, 0.215], ["Si", 0.3764, 0.6264, 0.215], ["Ge", 0.6236, 0.3736, 0.215], ["Si", 0.8764, 0.1264, 0.215], ["Ge", 0.6236, 0.8736, 0.215], ["Si", 0.8764, 0.6264, 0.215], ["Si", 0.9986, 0.2486, 0.1713], ["Ge", 0.2514, 0.0014, 0.1713], ["Si", 0.9986, 0.7486, 0.1713], ["Ge", 0.2514, 0.5014, 0.1713], ["Si", 0.4986, 0.2486, 0.1713], ["Ge", 0.7514, 0.0014, 0.1713], ["Si", 0.4986, 0.7486, 0.1713], ["Ge", 0.7514, 0.5014, 0.1713], ["Si", 0.1236, 0.1264, 0.1285], ["Si", 0.3764, 0.3736, 0.1285], ["Si", 0.1236, 0.6264, 0.1285], ["Si", 0.3764, 0.8736, 0.1285], ["Si", 0.6236, 0.1264, 0.1285], ["Si", 0.8764, 0.3736, 0.1285], ["Si", 0.6236, 0.6264, 0.1285], ["Si", 0.8764, 0.8736, 0.1285], ["Si", 0.9912, 0.0116, 0.0857], ["Si", 0.253, 0.2487, 0.0857], ["Si", 0.9971, 0.4984, 0.088], ["Si", 0.2472, 0.7561, 0.0857], ["Si", 0.4949, 0.0013, 0.0846], ["Si", 0.7496, 0.2539, 0.0872], ["Si", 0.495, 0.5033, 0.0865], ["Si", 0.7523, 0.7466, 0.0855], ["Ge", 0.125, 0.3788, 0.0454], ["Si", 0.372, 0.1278, 0.0394], ["Ge", 0.1049, 0.8745, 0.0436], ["Si", 0.3807, 0.6382, 0.0443], ["Ge", 0.6185, 0.3723, 0.0449], ["Si", 0.8797, 0.1502, 0.0417], ["Ge", 0.6223, 0.871, 0.0431], ["Si", 0.8731, 0.612, 0.0437], ["Si", 0.0228, 0.2597, 0.995], ["Ge", 0.2082, 0.0214, 0.9982], ["Si", 0.0051, 0.7224, 0.0025], ["Ge", 0.2321, 0.5311, 0.005], ["Si", 0.5252, 0.2318, 0.9997], ["Ge", 0.7405, 0.0213, 0.0055], ["Si", 0.5213, 0.7298, 0.9981], ["Ge", 0.7279, 0.5037, 0.9971], ["La", 0.7533, 0.5146, 0.4953], ["O", 0.7245, 0.4493, 0.8448], ["O", 0.0811, 0.3083, 0.8657], ["O", 0.2103, 0.465, 0.7994], ["La", 0.7685, 0.1469, 0.6265], ["O", 0.0445, 0.3545, 0.5403], ["O", 0.5961, 0.984, 0.767], ["O", 0.1332, 0.6572, 0.9872], ["O", 0.4181, 0.4005, 0.8411], ["O", 0.1906, 0.0616, 0.8576], ["O", 0.3816, 0.6767, 0.7759], ["Hf", 0.5475, 0.7913, 0.5953], ["O", 0.5135, 0.6346, 0.8575], ["O", 0.2472, 0.5759, 0.8795], ["La", 0.4268, 0.5977, 0.6936], ["O", 0.6667, 0.1885, 0.879], ["Hf", 0.0929, 0.0601, 0.6094], ["O", 0.0917, 0.7286, 0.5287], ["Hf", 0.2196, 0.2928, 0.5405], ["O", 0.9972, 0.8382, 0.885], ["O", 0.3077, 0.743, 0.4735], ["O", 0.6166, 0.1194, 0.987], ["O", 0.7048, 0.7166, 0.8948], ["Hf", 0.6076, 0.0578, 0.826], ["O", 0.2223, 0.3161, 0.6081], ["Hf", 0.7654, 0.064, 0.744], ["O", 0.2387, 0.4859, 0.529], ["O", 0.7542, 0.1369, 0.5526], ["O", 0.6623, 0.0908, 0.6922], ["O", 0.6666, 0.5466, 0.6883], ["La", 0.2561, 0.2667, 0.8202], ["O", 0.2227, 0.2447, 0.4789], ["Hf", 0.0784, 0.5039, 0.7477], ["O", 0.3578, 0.9189, 0.7697], ["La", 0.958, 0.8725, 0.8085], ["La", 0.2296, 0.3031, 0.6873], ["O", 0.4329, 0.0046, 0.4826], ["O", 0.1783, 0.8891, 0.6086], ["O", 0.9581, 0.9776, 0.5776], ["Hf", 0.1237, 0.7651, 0.6491], ["O", 0.9126, 0.5587, 0.5502], ["O", 0.969, 0.199, 0.604], ["O", 0.539, 0.7922, 0.7097], ["Hf", 0.4171, 0.276, 0.6151], ["O", 0.0488, 0.0177, 0.4782], ["O", 0.8681, 0.6832, 0.8379], ["La", 0.4811, 0.9961, 0.6876], ["O", 0.9376, 0.0898, 0.785], ["O", 0.2591, 0.2513, 0.9097], ["O", 0.8049, 0.9825, 0.9576], ["Hf", 0.323, 0.947, 0.8316], ["O", 0.4772, 0.6577, 0.6263], ["Hf", 0.1402, 0.4377, 0.9096], ["O", 0.4855, 0.2817, 0.9543], ["O", 0.8268, 0.893, 0.7467], ["La", 0.8245, 0.3909, 0.7122], ["O", 0.9579, 0.3867, 0.7755], ["La", 0.0072, 0.4138, 0.6139], ["La", 0.2567, 0.8999, 0.5209], ["Hf", 0.2196, 0.7874, 0.7572], ["O", 0.086, 0.623, 0.6164], ["O", 0.5474, 0.5459, 0.4626], ["O", 0.93, 0.1318, 0.8915], ["O", 0.2506, 0.7554, 0.6957], ["La", 0.9212, 0.7685, 0.5756], ["O", 0.0384, 0.3866, 0.6908], ["La", 0.1843, 0.7691, 0.9068], ["O", 0.7666, 0.288, 0.4766], ["O", 0.7467, 0.7165, 0.4803], ["O", 0.7042, 0.1796, 0.7908], ["O", 0.4693, 0.7742, 0.9536], ["Hf", 0.0693, 0.5533, 0.5169], ["O", 0.1991, 0.8148, 0.8262], ["Hf", 0.5347, 0.7994, 0.8938], ["O", 0.0178, 0.5723, 0.9078], ["La", 0.878, 0.2742, 0.8283], ["O", 0.1324, 0.6099, 0.4456], ["O", 0.6592, 0.6843, 0.7788], ["O", 0.5951, 0.2599, 0.6033], ["O", 0.227, 0.9959, 0.9428], ["O", 0.2581, 0.4691, 0.9561], ["O", 0.622, 0.6266, 0.9906], ["Hf", 0.0507, 0.0946, 0.7323], ["O", 0.4311, 0.1086, 0.8419], ["Hf", 0.3451, 0.5579, 0.8278], ["O", 0.1817, 0.2035, 0.7528], ["O", 0.5553, 0.9455, 0.6244], ["Hf", 0.7695, 0.05, 0.9017], ["O", 0.3815, 0.3863, 0.4448], ["O", 0.8749, 0.8846, 0.446], ["O", 0.1767, 0.1125, 0.5559], ["Hf", 0.1091, 0.1485, 0.9063], ["O", 0.3763, 0.1545, 0.6569], ["O", 0.9614, 0.4873, 0.4687], ["La", 0.7881, 0.7265, 0.7018], ["O", 0.2451, 0.4939, 0.7168], ["O", 0.1143, 0.0933, 0.672], ["Hf", 0.6991, 0.6225, 0.8348], ["Hf", 0.8931, 0.703, 0.9018], ["O", 0.0264, 0.327, 0.9499], ["O", 0.7647, 0.9722, 0.8456], ["La", 0.4207, 0.5863, 0.5193], ["La", 0.9434, 0.153, 0.5259], ["O", 0.4282, 0.7845, 0.5482], ["O", 0.6174, 0.1282, 0.4505], ["O", 0.6028, 0.4656, 0.5434], ["O", 0.7113, 0.7151, 0.5941], ["O", 0.9514, 0.8069, 0.6554], ["La", 0.4152, 0.0976, 0.9191], ["O", 0.1022, 0.9278, 0.7509], ["O", 0.7296, 0.4495, 0.9461], ["O", 0.4399, 0.4159, 0.6514], ["O", 0.808, 0.3678, 0.6392], ["O", 0.5897, 0.9715, 0.9048], ["La", 0.6431, 0.491, 0.6179], ["La", 0.593, 0.2293, 0.5263], ["O", 0.085, 0.6756, 0.7684], ["O", 0.3593, 0.8728, 0.8882], ["O", 0.9164, 0.5764, 0.7197], ["O", 0.8868, 0.1603, 0.7084], ["O", 0.928, 0.7563, 0.9621], ["La", 0.5853, 0.393, 0.8966], ["Hf", 0.5255, 0.8065, 0.7711], ["O", 0.5182, 0.8772, 0.8324], ["O", 0.4007, 0.2786, 0.5511], ["O", 0.094, 0.1335, 0.9803]]}, "structure_after_r2scan": {"lattice_angstrom": [[10.99, 0.0, 0.0], [0.0, 10.99, 0.0], [0.0, 0.0, 32.082]], "sites_fractional": [["Si", 0.9889, 0.9764, 0.4316], ["Si", 0.2782, 0.2807, 0.4323], ["Si", 0.0254, 0.5291, 0.4279], ["Si", 0.2477, 0.7175, 0.4267], ["Si", 0.5085, 0.0307, 0.4358], ["Si", 0.7331, 0.2275, 0.429], ["Si", 0.4887, 0.4796, 0.4215], ["Si", 0.7786, 0.7728, 0.4329], ["Ge", 0.1233, 0.3714, 0.3892], ["Si", 0.3785, 0.1341, 0.3888], ["Ge", 0.1325, 0.8704, 0.3891], ["Si", 0.3812, 0.6206, 0.3813], ["Ge", 0.6304, 0.3653, 0.3836], ["Si", 0.8819, 0.1219, 0.3892], ["Ge", 0.6174, 0.8739, 0.3945], ["Si", 0.8793, 0.6339, 0.387], ["Si", 0.9988, 0.2484, 0.3442], ["Ge", 0.2537, 0.0041, 0.3446], ["Si", 0.0037, 0.7524, 0.3427], ["Ge", 0.247, 0.4969, 0.3416], ["Si", 0.4983, 0.2471, 0.3414], ["Ge", 0.7474, 0.9981, 0.3455], ["Si", 0.504, 0.7539, 0.3434], ["Ge", 0.7554, 0.504, 0.3431], ["Si", 0.1236, 0.1264, 0.2997], ["Si", 0.3764, 0.3736, 0.2997], ["Si", 0.1236, 0.6264, 0.2997], ["Si", 0.3764, 0.8736, 0.2997], ["Si", 0.6236, 0.1264, 0.2997], ["Si", 0.8764, 0.3736, 0.2997], ["Si", 0.6236, 0.6264, 0.2997], ["Si", 0.8764, 0.8736, 0.2997], ["Si", 0.9986, 0.0014, 0.2579], ["Si", 0.2514, 0.2486, 0.2579], ["Si", 0.9986, 0.5014, 0.2579], ["Si", 0.2514, 0.7486, 0.2579], ["Si", 0.4986, 0.0014, 0.2579], ["Si", 0.7514, 0.2486, 0.2579], ["Si", 0.4986, 0.5014, 0.2579], ["Si", 0.7514, 0.7486, 0.2579], ["Ge", 0.1236, 0.3736, 0.215], ["Si", 0.3764, 0.1264, 0.215], ["Ge", 0.1236, 0.8736, 0.215], ["Si", 0.3764, 0.6264, 0.215], ["Ge", 0.6236, 0.3736, 0.215], ["Si", 0.8764, 0.1264, 0.215], ["Ge", 0.6236, 0.8736, 0.215], ["Si", 0.8764, 0.6264, 0.215], ["Si", 0.9986, 0.2486, 0.1713], ["Ge", 0.2514, 0.0014, 0.1713], ["Si", 0.9986, 0.7486, 0.1713], ["Ge", 0.2514, 0.5014, 0.1713], ["Si", 0.4986, 0.2486, 0.1713], ["Ge", 0.7514, 0.0014, 0.1713], ["Si", 0.4986, 0.7486, 0.1713], ["Ge", 0.7514, 0.5014, 0.1713], ["Si", 0.1236, 0.1264, 0.1285], ["Si", 0.3764, 0.3736, 0.1285], ["Si", 0.1236, 0.6264, 0.1285], ["Si", 0.3764, 0.8736, 0.1285], ["Si", 0.6236, 0.1264, 0.1285], ["Si", 0.8764, 0.3736, 0.1285], ["Si", 0.6236, 0.6264, 0.1285], ["Si", 0.8764, 0.8736, 0.1285], ["Si", 0.9939, 0.0095, 0.085], ["Si", 0.2532, 0.248, 0.0854], ["Si", 0.9968, 0.4973, 0.0875], ["Si", 0.2486, 0.7543, 0.0851], ["Si", 0.4959, 0.9994, 0.0842], ["Si", 0.7507, 0.253, 0.0863], ["Si", 0.4969, 0.5013, 0.0859], ["Si", 0.7518, 0.7459, 0.0851], ["Ge", 0.123, 0.3745, 0.0447], ["Si", 0.3734, 0.1267, 0.0387], ["Ge", 0.1075, 0.8721, 0.042], ["Si", 0.3804, 0.6337, 0.0431], ["Ge", 0.6192, 0.3703, 0.043], ["Si", 0.8797, 0.1459, 0.0404], ["Ge", 0.6212, 0.8679, 0.0415], ["Si", 0.8729, 0.6117, 0.0428], ["Si", 0.0254, 0.2523, 0.9939], ["Ge", 0.2132, 0.0177, 0.997], ["Si", 0.0081, 0.7185, 0.0014], ["Ge", 0.2332, 0.5234, 0.0043], ["Si", 0.5263, 0.2268, 0.9979], ["Ge", 0.7404, 0.0172, 0.0044], ["Si", 0.5205, 0.7241, 0.9965], ["Ge", 0.7292, 0.5027, 0.9955], ["La", 0.7619, 0.5176, 0.4985], ["O", 0.7344, 0.4374, 0.8426], ["O", 0.0874, 0.294, 0.8647], ["O", 0.2177, 0.4525, 0.7975], ["La", 0.7728, 0.1239, 0.6228], ["O", 0.0541, 0.3501, 0.5419], ["O", 0.6104, 0.9656, 0.7649], ["O", 0.1357, 0.6514, 0.9859], ["O", 0.4282, 0.3895, 0.8381], ["O", 0.1952, 0.0452, 0.8535], ["O", 0.391, 0.6582, 0.7714], ["Hf", 0.546, 0.7846, 0.5932], ["O", 0.5211, 0.6234, 0.8549], ["O", 0.2544, 0.5602, 0.8775], ["La", 0.4398, 0.5789, 0.6917], ["O", 0.6767, 0.1767, 0.8772], ["Hf", 0.084, 0.0473, 0.6104], ["O", 0.0834, 0.7329, 0.5273], ["Hf", 0.2283, 0.2821, 0.5399], ["O", 0.0132, 0.823, 0.8835], ["O", 0.3101, 0.7473, 0.4714], ["O", 0.6158, 0.1129, 0.9841], ["O", 0.7126, 0.7082, 0.8922], ["Hf", 0.6164, 0.0418, 0.8242], ["O", 0.2343, 0.2961, 0.6065], ["Hf", 0.7827, 0.0455, 0.744], ["O", 0.255, 0.4703, 0.526], ["O", 0.7647, 0.1237, 0.5462], ["O", 0.6803, 0.0829, 0.6922], ["O", 0.669, 0.5289, 0.6865], ["La", 0.2655, 0.2533, 0.8201], ["O", 0.2264, 0.239, 0.4773], ["Hf", 0.0874, 0.484, 0.7466], ["O", 0.3692, 0.9006, 0.7653], ["La", 0.9779, 0.8536, 0.8069], ["La", 0.2437, 0.2873, 0.6858], ["O", 0.4436, 0.0091, 0.4799], ["O", 0.1676, 0.8735, 0.6015], ["O", 0.9263, 0.9611, 0.6022], ["Hf", 0.1425, 0.7237, 0.6349], ["O", 0.9115, 0.5507, 0.5571], ["O", 0.9712, 0.1905, 0.5999], ["O", 0.5501, 0.7757, 0.7082], ["Hf", 0.4265, 0.2522, 0.613], ["O", 0.0421, 0.0164, 0.4765], ["O", 0.8781, 0.6719, 0.8363], ["La", 0.5024, 0.984, 0.6894], ["O", 0.9506, 0.0702, 0.7837], ["O", 0.2669, 0.2347, 0.9061], ["O", 0.8065, 0.9757, 0.9569], ["Hf", 0.3289, 0.9303, 0.8282], ["O", 0.4866, 0.6467, 0.6244], ["Hf", 0.1424, 0.4243, 0.9089], ["O", 0.4888, 0.2752, 0.9518], ["O", 0.8425, 0.8737, 0.7439], ["La", 0.8288, 0.3639, 0.7119], ["O", 0.9732, 0.3594, 0.7743], ["La", 0.0085, 0.3959, 0.6155], ["La", 0.25, 0.8997, 0.52], ["Hf", 0.2296, 0.7701, 0.7497], ["O", 0.1392, 0.5832, 0.5965], ["O", 0.5552, 0.5454, 0.4607], ["O", 0.9397, 0.1155, 0.8898], ["O", 0.2513, 0.7331, 0.687], ["La", 0.8993, 0.773, 0.5707], ["O", 0.048, 0.3765, 0.6895], ["La", 0.1963, 0.7482, 0.9082], ["O", 0.7748, 0.2925, 0.4733], ["O", 0.7557, 0.7157, 0.4785], ["O", 0.7151, 0.164, 0.7888], ["O", 0.4675, 0.7673, 0.9513], ["Hf", 0.0824, 0.553, 0.5306], ["O", 0.2096, 0.7967, 0.8202], ["Hf", 0.5408, 0.7863, 0.8918], ["O", 0.0254, 0.5628, 0.9063], ["La", 0.887, 0.258, 0.8279], ["O", 0.1419, 0.6174, 0.4377], ["O", 0.6709, 0.6687, 0.7769], ["O", 0.6033, 0.2466, 0.5991], ["O", 0.2347, 0.9873, 0.9416], ["O", 0.2589, 0.4625, 0.9549], ["O", 0.6227, 0.624, 0.9862], ["Hf", 0.0657, 0.0816, 0.732], ["O", 0.4388, 0.0936, 0.8388], ["Hf", 0.3516, 0.5454, 0.8255], ["O", 0.2, 0.1879, 0.7514], ["O", 0.5806, 0.9343, 0.6238], ["Hf", 0.7776, 0.0381, 0.9002], ["O", 0.385, 0.3859, 0.4423], ["O", 0.8756, 0.8835, 0.4404], ["O", 0.1575, 0.0981, 0.5528], ["Hf", 0.1191, 0.1289, 0.9037], ["O", 0.3924, 0.1377, 0.6574], ["O", 0.9801, 0.5012, 0.4755], ["La", 0.7974, 0.699, 0.7036], ["O", 0.2569, 0.4766, 0.7153], ["O", 0.1232, 0.0865, 0.6703], ["Hf", 0.709, 0.6107, 0.8336], ["Hf", 0.9018, 0.6931, 0.9004], ["O", 0.0268, 0.3231, 0.9493], ["O", 0.7742, 0.959, 0.8439], ["La", 0.426, 0.5871, 0.5168], ["La", 0.9493, 0.1693, 0.5201], ["O", 0.4195, 0.7847, 0.5488], ["O", 0.6246, 0.1305, 0.4456], ["O", 0.6, 0.4486, 0.5399], ["O", 0.6972, 0.7033, 0.5772], ["O", 0.9671, 0.7241, 0.6436], ["La", 0.4252, 0.084, 0.9178], ["O", 0.1169, 0.913, 0.7462], ["O", 0.7364, 0.4482, 0.9442], ["O", 0.4486, 0.3992, 0.6472], ["O", 0.8111, 0.3519, 0.6393], ["O", 0.5967, 0.9588, 0.9011], ["La", 0.6467, 0.4717, 0.6151], ["La", 0.597, 0.2164, 0.5227], ["O", 0.0943, 0.6615, 0.7624], ["O", 0.364, 0.859, 0.8849], ["O", 0.9147, 0.5484, 0.7239], ["O", 0.9022, 0.1438, 0.708], ["O", 0.9336, 0.7497, 0.96], ["La", 0.5946, 0.38, 0.8949], ["Hf", 0.5336, 0.7879, 0.7695], ["O", 0.5252, 0.8624, 0.83], ["O", 0.402, 0.2283, 0.55], ["O", 0.0999, 0.129, 0.978]]}, "definitions": "The barrier for holes is the channel's valence edge less the insulator's, and that for electrons is the insulator's conduction edge less the channel's. By our own rule, the glass's valence edge passes over one filled level for every 20 anions, which in oxides usually puts it 0.2 to 0.7 eV under the highest, and with nitrogen can put it further. Its conduction edge passes over up to as many empty levels that are spread over fewer than ten atoms.", "run_times": ["r²SCAN and HSE06 on the channel's crystal in our DFT code (8 atoms): 120 s on 16 vCPUs (Intel Xeon).", "melt, quench and vibrations of the glass with PET-MAD, 6 runs (99 atoms): 818 to 2,254 s each on 4 vCPUs (AMD EPYC, Intel Xeon).", "r²SCAN relaxation of the glass in our DFT code, 6 runs (99 atoms): 129 to 934 s each on 16 vCPUs (AMD EPYC, Intel Xeon).", "levels of the glass in our DFT code, once with HSE06 and twice with dielectric-dependent PBE0, 6 runs (99 atoms): 466 to 1,230 s each on 16 vCPUs (AMD EPYC, Intel Xeon).", "melt and quench of the insulator on the channel with PET-MAD, 10 runs (214 atoms): 707 to 1,330 s each on 16 vCPUs (AMD EPYC, Intel Xeon).", "r²SCAN relaxation of the stack in our DFT code, 10 runs (214 atoms): 300 to 635 s each on 16 vCPUs (AMD EPYC, Intel Xeon)."]}